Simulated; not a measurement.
{"formula": "La4PtAsS2", "space_group": "P2/m", "property": "relaxed structure and formation energy", "method": {"name": "r²SCAN+rVV10", "program": "dft"}, "notes": ["A learned potential took the relaxation's first steps, and DFT finished it. No distortion of lower symmetry was looked for, except any that an order of spins or orbitals brings, so the crystal may be unstable against one.", "The values with spin–orbit coupling rest on a further run, with no atom moved. All the others leave it out.", "The hull is built from a list of measured and predicted phases of these elements, in the same method. Most of those were relaxed by a learned potential and then loosely by DFT, which in a few left the potential's cell as it was.", "In our tests the cohesive energies of 22 transition metals missed by 0.4 eV per atom on average, and a compound carries its elements' errors in proportion.", "The states at the Fermi level are averaged over about 0.1 eV.", "A label such as La1 counts that element's sites, in the structure's order.", "Our list of phases has no other structure of this formula, so none was compared."], "values": {"formation_energy_eV_per_atom": -1.934, "energy_above_hull_meV_per_atom": 81, "cohesive_energy_eV_per_atom": 5.97, "band_gap_eV": 0.0, "states_at_fermi_level_per_eV_per_atom": 0.64, "unenhanced_sommerfeld_coefficient_mJ_per_K2_per_mol_of_atoms": 1.5, "density_g_per_cm3": 6.85, "volume_Å3_per_atom": 26.98, "magnetic_order": "none", "formation_energy_with_spin_orbit_eV_per_atom": -1.925, "band_gap_with_spin_orbit_eV": 0.0, "states_at_fermi_level_with_spin_orbit_per_eV_per_atom": 0.61, "dimensions_of_bonding": 3, "is_polar": false, "nearest_neighbours_Å": {"La–Pt": 2.98, "La–S": 2.98, "La–As": 3.01}, "neighbours": {"La1": "3 S at 2.98 Å, 2 As at 3.01 Å and 1 Pt at 3.04 Å", "La2": "2 Pt at 2.98 Å, 3 S (1 at 2.99 and 2 at 3.01 Å) and 1 As at 3.03 Å", "Pt": "6 La (4 at 2.98 and 2 at 3.04 Å) [octahedron]", "As": "6 La (4 at 3.01 and 2 at 3.03 Å)", "S1": "6 La (4 at 2.98 and 2 at 2.99 Å)", "S2": "6 La (2 at 2.98 and 4 at 3.01 Å)"}, "lowest_mixture_of_other_formulas": [{"formula": "La3AsS2", "space_group": "Immm", "share_of_atoms": 0.75, "formation_energy_eV_per_atom": -2.275, "structure_is_from": "Alexandria"}, {"formula": "LaPt", "space_group": "Cmcm", "share_of_atoms": 0.25, "formation_energy_eV_per_atom": -1.237, "structure_is_from": "the Materials Project"}], "energy_above_that_mixture_meV_per_atom": 81}, "structure": {"cell": {"a": 7.37, "b": 4.204, "c": 7.384, "beta": 109.36}, "sites": [["La", "2m", 0.2556, 0, 0.7506], ["La", "2n", 0.2482, 0.5, 0.2456], ["Pt", "1a", 0, 0, 0], ["As", "1f", 0, 0.5, 0.5], ["S", "1e", 0.5, 0.5, 0], ["S", "1g", 0.5, 0, 0.5]], "relaxed_in": "r²SCAN+rVV10", "before_relaxation": {"source": "a calculated one from the Alexandria database", "space_group": "P2/m", "cell": {"a": 7.381, "b": 4.219, "c": 7.414, "beta": 109.23}, "sites": [["La", "2m", 0.2559, 0, 0.7508], ["La", "2n", 0.2503, 0.5, 0.2475], ["Pt", "1a", 0, 0, 0], ["As", "1f", 0, 0.5, 0.5], ["S", "1e", 0.5, 0.5, 0], ["S", "1g", 0.5, 0, 0.5]]}}, "notes_on_the_results": {"notes": ["Through its 2 As and 3 S, La1 shares edges with 8 La, and corners with 9 La (La–S/As–La 90 to 180°). Through its 1 As and 3 S, La2 shares edges with 5 La, and corners with 10 La (La–S/As–La 88 to 180°). That count leaves out Pt.", "The formation energy is relative to double hcp La, fcc Pt, grey As and orthorhombic S₈.", "No lower state came from starting with parallel or opposed spins."], "on_the_method": {"known_error": "On compounds with a large volume per atom in our tests, it missed measured formation enthalpies by 0.06 eV per atom and volumes by 1.7% on average. Its competing phases and elements may have used any of our builds. Put on one zero, their energies agreed within 0.13 meV per atom in nine of ten, but about one magnetic run in fifty ended in another state."}}, "run_times": {"relaxation_and_ground_state": ["The learned potential PET-MAD, first guess at the structure, which DFT may not use (8 atoms): 9 s on 4 vCPUs (Intel Xeon).", "r²SCAN+rVV10 single point, 2 runs (8 atoms): 13 s (144 k-points, light settings) and 21 s (48 k-points, spin-polarised) on 4 vCPUs (AMD EPYC).", "r²SCAN+rVV10 single point, 9 runs: from 9 s (8 atoms, 144 k-points, spin-polarised, light settings) to 21 s (16 atoms, 72 k-points, spin-polarised, light settings) on 16 vCPUs (AMD EPYC), summing to 1.9 min.", "r²SCAN+rVV10 relaxation (8 atoms, 168 k-points, 6 steps): 14 s on 16 vCPUs (AMD EPYC).", "r²SCAN+rVV10 single point with band energies (8 atoms, 224 k-points, bands at 299 k-points): 8 s on 16 vCPUs (AMD EPYC).", "r²SCAN+rVV10 single point with density of states (8 atoms, 96 k-points, 768-point k-mesh for the density of states): 11 s on 16 vCPUs (AMD EPYC).", "r²SCAN+rVV10+SOC single point with density of states (8 atoms, 96 k-points, 768-point k-mesh for the density of states): 39 s on 16 vCPUs (AMD EPYC).", "Together these used 53 vCPU-minutes."]}}